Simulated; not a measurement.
{"formula": "PbTe", "space_group": "Fm-3m", "property": "relaxed structure and ground state", "method": {"name": "PBE+D3", "program": "dft", "in_general": "The crystal is relaxed with density functional theory in a plane-wave PAW code, using PBE+D3, with spin. That is PBE, a GGA functional, with the D3(BJ) correction for dispersion forces. DFT starts from a learned potential's guess (PET-MAD or PET-OMat) where that lies near the starting structure, and from the starting structure too where the guess goes far. A few collinear magnetic orders are tried wherever a moment survives, and the relaxation keeps the starting symmetry unless such an order lowers it. All this is at 0 K, for perfectly ordered crystals, without zero-point energy, spin–orbit coupling or a Hubbard U.", "caveats": ["Spin–orbit coupling, which is left out, may narrow or close this gap. In our tests on 186 insulators with lead, pooled over methods from PBE and r²SCAN to hybrids and G₀W₀, it took 0.3 eV off the gap in the median, and up to 1.4."]}, "structure": {"cell": {"a": 6.47}, "sites": [["Pb", "4a", 0, 0, 0], ["Te", "4b", 0.5, 0.5, 0.5]], "relaxed_in": "PBE+D3", "starting_structure": "a measured one from the Crystallography Open Database", "before_relaxation": {"space_group": "Fm-3m", "cell": {"a": 6.454}, "sites": [["Pb", "4a", 0, 0, 0], ["Te", "4b", 0.5, 0.5, 0.5]]}}, "values": {"volume_Å3_per_atom": 33.85, "density_g_per_cm3": 8.21, "formation_energy_eV_per_atom": -0.38, "band_gap_eV": 0.74, "least_direct_gap_eV": 0.74, "magnetic_order": "none"}, "measured": ["Measured at 298 K: a = 6.454 Å (Noda et al., Acta Crystallographica C, 1987; COD 9011358). The relaxed volume is 0.8% larger."], "notes_on_the_results": {"notes": ["Relaxed PbTe: space group Fm-3m, 2 atoms in the primitive cell, 33.85 Å³ per atom, 8.21 g/cm³", "Neighbours: Pb has 6 Te at 3.23 Å [PbTe₆ octahedron]. Te has 6 Pb at 3.23 Å.", "Formation energy: −0.380 eV per atom, from fcc Pb (space group Fm-3m) and trigonal Te (space group P3_121).", "Magnetism: no moments survive from a start with parallel spins.", "Band gap (PBE+D3): 0.74 eV, direct, at L. Spin–orbit coupling, which is left out, may narrow or close this gap. In our tests on 186 insulators with lead, pooled over methods from PBE and r²SCAN to hybrids and G₀W₀, it took 0.3 eV off the gap in the median, and up to 1.4."]}, "run_times": {"this_calculation": ["PBE+D3 single point, 2 runs (2 atoms): 1 s (8×8×8 k-mesh) and 2 s (5×5×5 k-mesh, spin-polarised) on 4 vCPUs (Intel Xeon).", "PBE+D3 relaxation (2 atoms, 5×5×5 k-mesh, 5 steps): 2 s on 4 vCPUs (Intel Xeon).", "PBE+D3 single point with band energies, 2 runs (2 atoms, 7×7×7 k-mesh): 1 s (bands at 4 k-points) and 2 s (bands at 72 k-points) on 4 vCPUs (Intel Xeon).", "s-dftd3, D3 dispersion energies at several volumes (2 atoms): 1 s on 4 vCPUs (AMD EPYC).", "Together these used 36 vCPU-seconds."]}}